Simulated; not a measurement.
{"formula": "Mg2CdZn2S5", "space_group": "I-4m2", "property": "lattice thermal conductivity", "of": {"temperature_K": 600}, "method": {"name": "the phonons' Boltzmann equation with three-phonon, four-phonon and isotope scattering, and wave-like tunnelling between branches, on forces from r²SCAN", "program": "The DFT code, phono3py 4.13 and FourPhonon 1.3, with our own scripts for the force constants", "known_error": "In our test of r²SCAN near 300 K on 44 crystals that are bonded in three dimensions, it lay typically 13% above single crystals' measured values and 50% above polycrystals', and one in ten was off by a factor of 2."}, "notes": ["Mg and Cd are ordered here on sites with like surroundings, over which a real sample may mix them at random. The conductivity is the ordered model's. Scattering by disorder is left out, so the disordered alloy's may be several times lower, above all where it mixes unlike masses.", "The conductivity is a mean over directions, for the perfect lattice as it is at 0 K, whether or not that survives to this temperature.", "The force constants were fitted to the forces in 128 randomly displaced supercells, with Born charges found by perturbation theory with r²SCAN.", "The strongest bonds set the cubic forces' share, which says little of a loosely held atom.", "The carriers' medians are weighted by the heat that each mode carries, and that of the free path needn't be the product of the other two. These medians follow whichever modes still carry the heat, so more scattering can raise them.", "Branches are counted from the lowest at each wavevector.", "The phonons' mesh has 1,014 wavevectors, and a listed mode's share of the heat is that of all its equivalent wavevectors together. The modes nearest Γ also stand for the longer waves that the mesh misses, so their shares, and those of the lowest frequencies, depend on the mesh. The four-phonon rates are sampled at random, so the lifetime and share of a mode that is scattered mostly that way can be far off.", "Tunnelling between branches is in the conductivity, and is left out of the shares of the heat and of the medians.", "The grains' walls are taken to scatter every phonon. The values by axis within one grain have the bulk crystal's tunnelling.", "An element's sites are numbered in the order in which the structure lists them.", "Wavevectors q are in the reciprocal axes of the conventional cell.", "The remaining notes are on the crystal's structure and ground state.", "The gap in r²SCAN is typically 20 to 30% too narrow, by our tests."], "values": {"conductivity_W_per_m_K": 4.2, "conductivity_by_axis_W_per_m_K": {"a": 4.9, "b": 4.9, "c": 2.8}, "isotopically_pure_conductivity_W_per_m_K": 4.2, "conductivity_in_100_nm_grains_W_per_m_K": 2.7, "conductivity_by_axis_within_one_100_nm_grain_W_per_m_K": {"a": 3.5, "b": 3.5, "c": 1.1}, "frequency_below_which_heat_is_carried_in_100_nm_grains_cm-1": {"50%": 66, "90%": 153}, "percent_of_heat_by_the_lowest_three_branches_in_100_nm_grains": 45, "lattice_thermal_diffusivity_mm2_per_s": 2.3, "isochoric_heat_capacity_MJ_per_m3_K": 1.84, "heat_carriers": {"median_free_path_nm": 39, "median_speed_km_per_s": 2.5, "median_lifetime_ps": 16, "percent_of_heat_capacity_that_carries_half_the_heat": 0.8}, "frequency_below_which_heat_is_carried_cm-1": {"50%": 43, "90%": 133}, "percent_of_heat_by_frequency_cm-1": {"0 to 20": 15, "20 to 40": 28, "40 to 60": 21, "60 to 80": 10, "80 to 100": 7, "100 to 120": 5, "120 to 140": 6, "140 to 160": 3, "160 to 180": 2, "over 180": 4}, "percent_of_heat_by_branch": {"1": 21, "2": 25, "3": 16, "4": 7, "5": 4, "6": 3, "7 to 30": 23}, "modes_that_carry_the_most_heat": [{"branch": 2, "at": "q = (1/13, 0, 1/3)", "equivalent_wavevectors": 8, "frequency_cm-1": 19, "speed_km_per_s": 2.6, "lifetime_ps": 120, "percent_of_heat": 5.3}, {"branch": 3, "at": "q = (0, 0, 1/3)", "equivalent_wavevectors": 2, "frequency_cm-1": 20, "speed_km_per_s": 5.1, "lifetime_ps": 180, "percent_of_heat": 4.7}, {"branch": 2, "at": "q = (1/13, 0, 0)", "equivalent_wavevectors": 4, "frequency_cm-1": 22, "speed_km_per_s": 3.2, "lifetime_ps": 70, "percent_of_heat": 3.0}, {"branch": 2, "at": "q = (0, 0, 1/3)", "equivalent_wavevectors": 2, "frequency_cm-1": 12, "speed_km_per_s": 3.0, "lifetime_ps": 320, "percent_of_heat": 2.9}, {"branch": 1, "at": "q = (0, 0, 1/3)", "equivalent_wavevectors": 2, "frequency_cm-1": 12, "speed_km_per_s": 3.0, "lifetime_ps": 320, "percent_of_heat": 2.9}, {"branch": 3, "at": "q = (1/13, 0, 0)", "equivalent_wavevectors": 4, "frequency_cm-1": 36, "speed_km_per_s": 4.9, "lifetime_ps": 28, "percent_of_heat": 2.8}, {"branch": 1, "at": "q = (1/13, 0, 1/3)", "equivalent_wavevectors": 8, "frequency_cm-1": 17, "speed_km_per_s": 2.3, "lifetime_ps": 70, "percent_of_heat": 2.5}, {"branch": 1, "at": "q = (1/13, 1/13, 1/3)", "equivalent_wavevectors": 8, "frequency_cm-1": 23, "speed_km_per_s": 2.7, "lifetime_ps": 56, "percent_of_heat": 2.3}], "heat_capacity_weighted_anharmonic_linewidth_percent_of_frequency": 3.3, "cubic_forces_at_classical_thermal_displacements_percent_of_harmonic": 30, "four_phonon_percent_of_heat_carrying_phonons_scattering": 21, "tunnelling_percent_of_conductivity": 5}, "structure": {"cell": {"a": 3.943, "c": 28.148}, "sites": [["Mg", "4e", 0, 0, 0.3931], ["Cd", "2a", 0, 0, 0], ["Zn", "4e", 0, 0, 0.2041], ["S", "2c", 0, 0.5, 0.25], ["S", "4f", 0, 0.5, 0.0562], ["S", "4f", 0, 0.5, 0.6581]], "relaxed_in": "r²SCAN", "starting_structure": "a calculated one, made by putting other elements into a structure from the Materials Project or the Crystallography Open Database and relaxing it with the learned potential PET-OMat"}, "ground_state": {"method": "r²SCAN", "program": "dft", "energy_above_hull_meV_per_atom": 26, "magnetic_order": "none"}, "notes_on_the_results": {"notes": ["The conductivity would be 28% higher without four-phonon scattering, and 2% lower in the relaxation-time approximation.", "Our own correction for the longest sound waves, which phono3py's mesh samples poorly, gives 9% of the conductivity.", "Tunnelling isn't calculated again for the mean values without four-phonon scattering, with one isotope of each element and in grains, but is held at 0.22 W/(m K).", "By the fitted force constants, the lowest optical mode at Γ is 48 cm⁻¹, moving the atoms mostly perpendicular to c, with 55% of its kinetic energy on Cd, 25% on Zn and 20% on S; and the lowest mode of the waves that double the cell, at the zone-boundary point q = (0, 0, 1), is 31 cm⁻¹, moving the atoms mostly perpendicular to c, with 34% of its kinetic energy on Zn, 30% on S (15% on S3) and 29% on Cd. Under 40 cm⁻¹ the fit can be off by tens of cm⁻¹, and can hide a weak instability.", "A separate calculation of its harmonic spectrum, by frozen waves, found no imaginary mode at its own wavevectors."]}, "run_times": {"this_property": ["Drawing of randomly displaced supercells: 1 s on 4 vCPUs (Intel Xeon).", "r²SCAN single point, 108 runs: from 7 s (40 atoms, 10 k-points) to 24 s (50 atoms, 18 k-points) on 16 vCPUs, summing to 22 min.", "r²SCAN single point, 24 runs (30 atoms, 12 k-points): 20 to 25 s each on 4 vCPUs (AMD EPYC), summing to 9.0 min.", "r²SCAN DFPT permittivity and Born charges with their ground state (10 atoms, 81 k-points, further k-points of its own for the field's response): 18 s on 16 vCPUs (AMD EPYC).", "phono3py and FourPhonon, phonon Boltzmann transport with three-phonon scattering and randomly sampled four-phonon processes, after a fit of force constants to given forces (10 atoms, 1,014 three-phonon q-points): 4.2 min on 16 vCPUs (Intel Xeon).", "Together these used 7.7 vCPU-hours."]}}